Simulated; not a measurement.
{"formula": "Sr2Ni3PtSn4", "space_group": "P-4m2", "property": "plasma frequency and Fermi velocity", "method": {"name": "r²SCAN", "program": "The DFT code and BoltzTraP2 26.3.1", "known_error": "In our tests on 28 metals, its plasma frequencies missed the measured ones by 13% in the median and were mostly too high, most of all in the magnets Fe and FeSn, at 1.7 and 2.6 times the measured."}, "notes": ["BoltzTraP2 interpolated the bands from 252 irreducible k-points. The sums over the Fermi surface are at 300 K, without spin–orbit coupling. The plasma frequency is Drude's, unscreened. All electrons are taken to have one mean free path λ, which isn't calculated. Correlations that make electrons heavier are left out."], "values": {"plasma_frequency_eV": 4.46, "rms_fermi_velocity_1e5_m_per_s": 5.7, "resistivity_times_mean_free_path_1e-16_ohm_m2": 14.4, "lowest_plasma_frequency_eV": 3.12, "highest_plasma_frequency_eV": 5.0, "resistivity_times_mean_free_path_along_best_axis_1e-16_ohm_m2": 11.1, "resistivity_times_mean_free_path_along_worst_axis_1e-16_ohm_m2": 35.6}, "structure": {"cell": {"a": 4.516, "c": 10.445}, "sites": [["Sr", "2g", 0, 0.5, 0.2455], ["Ni", "1a", 0, 0, 0], ["Ni", "2g", 0, 0.5, 0.6235], ["Pt", "1b", 0.5, 0.5, 0], ["Sn", "1c", 0.5, 0.5, 0.5], ["Sn", "1d", 0, 0, 0.5], ["Sn", "2g", 0, 0.5, 0.8701]], "relaxed_in": "r²SCAN", "starting_structure": "a calculated one from the Alexandria database"}, "ground_state": {"method": "r²SCAN", "program": "dft", "energy_above_hull_meV_per_atom": 42, "magnetic_order": "none"}, "notes_on_the_results": {"notes": ["The plasma frequency is 5.00 eV in the ab plane and 3.12 along c, with a root mean square of 4.46. On their own k-mesh, these sums have 0.50 states per eV and atom at the Fermi level.", "The resistivity times λ is 11.1 × 10⁻¹⁶ Ω m² in the ab plane and 35.6 along c, with a harmonic mean of 14.4."]}, "run_times": {"this_property": ["r²SCAN single point with band energies (10 atoms, 216 k-points, bands at 50 k-points): 31 s on 4 vCPUs (AMD EPYC).", "r²SCAN single point with band energies, 4 runs (10 atoms, 216 k-points): from 17 s (bands at 105 k-points) to 46 s (bands at 320 k-points) on 16 vCPUs (AMD EPYC), summing to 2.2 min.", "BoltzTraP2, band interpolation and Boltzmann transport, 3 runs (10 atoms, 8 bands): from 6 s (105 irreducible k-points) to 14 s (252 irreducible k-points) on 4 vCPUs (AMD EPYC), summing to 30 s.", "Together these used 40 vCPU-minutes."]}}